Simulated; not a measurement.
{"formula": "SrCaBi", "space_group": "P4/nmm", "property": "band gap", "method": {"name": "HSE06, without phonons or spin–orbit coupling", "program": "dft", "known_error": "In our tests HSE06 closed several narrow gaps, of up to 0.3 eV, and an optical one of 0.75 eV. A zero can also be false where the real crystal has a lower symmetry."}, "caution": "The crystal's structure or ground state is in some doubt; see the notes after the results.", "values": {"band_gap_eV": 0.0, "sizes_of_the_largest_moments_within_atomic_spheres_μB": {"Ca": 0.22, "Sr": 0.12}}, "structure": {"origin_choice": 2, "cell": {"a": 4.879, "c": 8.927}, "sites": [["Sr", "2c", 0.25, 0.25, 0.3514], ["Ca", "2a", 0.75, 0.25, 0], ["Bi", "2c", 0.25, 0.25, 0.7398]], "relaxed_in": "r²SCAN+rVV10", "starting_structure": "a calculated one from the Alexandria database"}, "ground_state": {"method": "r²SCAN+rVV10", "program": "dft", "energy_above_hull_meV_per_atom": 66, "band_gap_eV": 0.0, "band_gap_with_spin_orbit_eV": 0.0, "magnetic_order": "ferromagnetic", "kind_of_order_is_decided_in_this_method": false}, "notes_on_the_results": {"notes": ["Neither spin has a gap at the Fermi level in HSE06.", "The remaining notes are on the crystal's structure and ground state.", "The crystal lies 66 meV per atom above another structure of this formula, one from our own calculations in space group I4/mmm.", "The magnetic order is undecided, since the lowest states are too close to rank with confidence. DFT often gives a metal weak moments that the real one lacks, so this one's may not be real."]}, "run_times": {"this_property": ["HSE06 single point with band energies (6 atoms, 64 k-points, bands at 2 k-points, spin-polarised): 23 s on 16 vCPUs (AMD EPYC)."]}}